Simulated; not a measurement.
{"formula": "YbBPO5", "space_group": "P3_221", "property": "magnetic ground state among collinear orders", "method": {"name": "r²SCAN", "program": "dft", "known_error": "On compounds of Ce, Yb and the actinides in our tests, it told rightly whether a magnet has a net moment or is an antiferromagnet in 29 of 41, and gave moments to 30 of 43 that have no magnetic order. Its competing phases and elements may have used any of our builds. Put on one zero, their energies agreed within 0.13 meV per atom in nine of ten, but about one magnetic run in fifty ended in another state."}, "notes": ["The values leave out spin–orbit coupling.", "r²SCAN binds trivalent Yb too weakly, by about 0.6 eV for each Yb atom beyond its usual error, and divalent YbCl₂ by 0.4, in our tests against measurement.", "r²SCAN puts ytterbium's filled 4f states too high, so the real gap may be much wider than r²SCAN's.", "With spin–orbit coupling a gap in r²SCAN is usually too narrow, so it needn't be nearer the real one than the gap without."], "values": {"magnetic_order": "none", "kind_of_order_is_decided_in_this_method": true, "net_moment_μB_per_formula_unit": 0.0}, "structure": {"cell": {"a": 6.678, "c": 6.721}, "sites": [["Yb", "3a", 0.3998, 0, "2/3"], ["B", "3a", 0.8986, 0, "2/3"], ["P", "3b", 0.4157, 0, "1/6"], ["O", "3b", 0.9522, 0, "1/6"], ["O", "6c", 0.1349, 0.5988, 0.6801], ["O", "6c", 0.1572, 0.3477, 0.9593]], "relaxed_in": "r²SCAN", "starting_structure": "a guess, made by putting other elements into another crystal's structure, and relaxing or resizing it with learned potentials"}, "ground_state": {"method": "r²SCAN", "program": "dft", "energy_above_hull_meV_per_atom": 71}, "notes_on_the_results": {"notes": ["No moments survive from a start with parallel spins."]}}